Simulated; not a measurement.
{"material": "amorphous In₉₂Zn₈ oxide", "nominal_atomic_percent": {"In": 37.4, "O": 59.35, "Zn": 3.25}, "how_its_cells_were_made": "The learned potential PET-MAD-S 1.6 cooled 6 melts of about 102 atoms (starting temperature 3200 to 3500 K) at 75 to 680 K/ps, with its pressure corrected to DFT's, to 45% of their starting temperature, and then to 300 K in a few ps. VASP, in r²SCAN+rVV10 without spin, then relaxed each glass's atoms and volume at 0 K. Springs kept the hot anions from pairing. So fast a quench leaves more disorder than a real glass has, and the composition may really crystallise or unmix.", "cell": "Number 4 of 6. One cell's values scatter about the glass's.", "atoms_in_the_cell": {"In": 38, "O": 60, "Zn": 3}, "structure": {"method": "A learned potential's quench, last relaxed in r²SCAN+rVV10 by our DFT code.", "cubic_cell_side_angstrom": 10.987, "positions_angstrom": {"In": [[0.67, 7.75, 8.85], [3.86, 6.83, 8.37], [1.28, 3.07, 8.82], [2.96, 1.29, 4.37], [3.75, 4.04, 2.57], [9.94, 5.06, 7.53], [5.99, 6.65, 2.02], [2.72, 7.08, 3.05], [3.74, 1.23, 7.84], [0.65, 10.55, 6.27], [1.03, 4.34, 5.07], [1.0, 5.2, 0.29], [8.37, 0.28, 1.26], [2.87, 8.39, 0.25], [1.88, 7.4, 5.98], [9.49, 1.73, 4.39], [7.73, 6.62, 9.92], [0.41, 9.88, 3.01], [9.63, 4.67, 2.61], [0.56, 10.91, 10.05], [4.34, 9.58, 6.19], [4.14, 3.87, 6.25], [6.85, 4.2, 8.07], [9.37, 3.33, 10.27], [7.66, 9.2, 4.23], [6.02, 1.17, 4.09], [3.11, 1.32, 0.36], [5.55, 9.54, 9.7], [0.6, 2.01, 2.15], [8.96, 9.56, 9.06], [5.1, 6.69, 5.23], [6.7, 3.54, 1.26], [7.27, 4.13, 4.36], [9.57, 8.01, 0.99], [10.04, 7.28, 4.9], [6.73, 0.82, 6.99], [4.2, 4.1, 10.16], [5.2, 10.03, 1.82]], "O": [[10.4, 6.17, 1.39], [7.45, 7.59, 0.76], [1.05, 6.29, 4.39], [7.53, 2.03, 5.38], [4.36, 0.08, 3.42], [9.57, 10.04, 0.09], [1.05, 0.56, 4.13], [5.2, 5.26, 8.81], [6.07, 4.74, 5.96], [3.35, 5.83, 6.48], [1.13, 8.99, 10.41], [6.58, 10.67, 0.14], [2.76, 2.21, 2.29], [8.04, 0.38, 8.53], [8.61, 8.45, 5.91], [5.65, 3.03, 3.15], [2.27, 1.04, 9.31], [5.0, 2.31, 0.02], [10.6, 3.5, 1.02], [10.86, 4.67, 9.46], [10.62, 1.76, 9.4], [2.29, 3.49, 10.68], [10.0, 0.8, 6.13], [9.68, 7.58, 9.8], [9.53, 8.61, 3.09], [6.48, 7.57, 3.9], [4.54, 7.84, 10.04], [0.44, 3.66, 6.9], [9.92, 0.52, 2.67], [7.06, 10.68, 2.82], [3.26, 3.26, 8.04], [7.21, 8.48, 8.91], [1.61, 8.5, 2.07], [5.05, 4.9, 0.98], [4.68, 1.8, 5.84], [1.22, 0.44, 0.98], [3.91, 10.34, 0.17], [5.06, 10.62, 7.98], [7.93, 2.08, 0.27], [0.03, 6.79, 7.02], [7.6, 4.56, 10.36], [2.24, 5.36, 1.95], [5.37, 7.82, 6.95], [7.47, 5.18, 2.47], [6.27, 10.38, 5.48], [2.51, 8.36, 7.69], [2.14, 6.47, 9.91], [4.4, 8.08, 1.83], [0.54, 8.89, 5.04], [9.28, 5.28, 4.77], [2.71, 0.06, 6.31], [5.94, 2.28, 8.33], [8.75, 3.33, 8.03], [8.39, 2.88, 3.0], [8.02, 6.0, 7.85], [10.93, 3.22, 3.75], [2.85, 3.44, 4.66], [3.5, 8.19, 4.81], [10.86, 9.89, 8.18], [4.42, 5.78, 3.53]], "Zn": [[9.51, 1.56, 7.79], [7.32, 7.69, 7.08], [6.52, 1.4, 10.01]]}}, "density": {"method": "The volume that VASP's r²SCAN+rVV10 gave after the learned potential's quench.", "known_error": "It was 4% from the measured density (root mean square) in 45 oxide glasses and dense films.", "g_per_cm3": 6.91}, "thermal_conductivity": {"method": "Calculated by the harmonic theory of Allen and Feldman, in r²SCAN+rVV10 without spin, by our plane-wave PAW DFT code. That relaxed the cell's atoms again at its volume, to 0.003 eV/Å, and found its force constants by perturbation theory, at 500 eV and Γ. They were interpolated to 4×4×4 wavevectors, with the long-ranged forces of the Born charges. A mode's diffusivity sums its couplings to the others by the heat flux, and we gave that sum's delta function a Gaussian's standard deviation of 0.97 meV, which is four spacings of the lower half of the modes. The modes have Bose–Einstein statistics, and the structure is frozen at every temperature. Anharmonicity, the long free paths of sound waves, any electrons' heat and a film's interfaces are left out.", "known_error": "It usually reads low, and it failed its check on films. For about 55 bulk oxide glasses at room temperature, it gave a median 0.8 of the measured value, and 0.65 to 1.1 for eight in ten. About a quarter of those were measured as diffusivities, which we multiplied by our own heat capacities. For 19 oxide and nitride films the median was 0.8 too, but that range was 0.5 to 1.6, and it predicted the changes between one laboratory's films no better than assuming none. In–Zn and In–Ga–Zn oxides read 0.45 to 0.75, and no oxide of Hf or Zr could be checked. Other temperatures are nearly unchecked, and the cold values can be much lower still, as Si₃N₄'s was at 100 K.", "at_300_k_w_per_m_k": 0.814, "along_x_y_and_z_at_300_k_w_per_m_k": [0.841, 0.811, 0.79], "by_temperature_w_per_m_k": {"100 K": 0.458, "150 K": 0.603, "200 K": 0.702, "250 K": 0.769, "300 K": 0.814, "400 K": 0.868, "500 K": 0.896, "600 K": 0.912}}, "dielectric_response": {"method": "Perturbation theory in r²SCAN+rVV10 by our DFT code, on a shifted 2×2×2 mesh, with the ions' part from the harmonic modes at Γ. One soft mode can dominate that part in a cell.", "known_error": "These weren't themselves checked against measurements. In 356 oxide cells both constants were a median 2% above those of a method in VASP, whose static constant erred by about 25% against measured oxides. That one was 1.6 to 1.8 times too high for five of nine films with much La or Zr, and only 0.4 to 0.6 of the four highest measured constants, those of Nb₂O₅, SrTa₂O₆, LaLuO₃ and a bismuth borate.", "electronic_dielectric_constant": 4.59, "static_dielectric_constant": 16.9, "mean_born_charges_e": {"In": 3.27, "O": -2.18, "Zn": 2.16}}, "notes_on_the_results": {"remarks": ["4 of the 6 melts showed Bragg peaks at first, and ended amorphous only when cooled again, faster."]}, "run_times": ["r²SCAN+rVV10 relaxation, perturbation theory with a field and Allen–Feldman sums in our DFT code (101 atoms): 649 s on 16 vCPUs (Intel Xeon)."]}